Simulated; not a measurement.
{"formula": "CuAu5In2", "space_group": "Pbam", "property": "orbital make-up of the electronic states", "method": {"name": "r²SCAN, with Löwdin's projections of the states", "program": "our DFT code", "known_error": "In our tests on 61 crystals, our DFT code and VASP agreed within 0.05 eV on a centre and 1 point on a share nine times in ten, but another choice of orbitals often changes a share by 10 to 60% of itself, and typically moves a centre by 0.1 eV, or by 0.3 for an early metal's d and 0.7 for a metal's p."}, "notes": ["Our DFT code projects the states on free atoms' orbitals, made orthogonal by Löwdin's method, and our own script averages over energy, so counts and shares are approximate.", "A shell's centre is the mean energy of the middle 80% of its filled states, over all its element's atoms, and its marks are the means around their 10% and 90% points. Its count includes its share of the bonds, so a formally empty shell has one too.", "Energies are from the Fermi level, and states are counted down to −12 eV, or −17 for In 5s and In 5p. A shell may have gaps between its marks, so its centre is a mean and needn't be a level. Weight in a distant band can pull a mark far out, and the centre too.", "Densities of states are of both spins, and are converged to about 5%, except beside narrow peaks and in dips. Those at the Fermi level are averaged over about 0.1 eV, so beside a steep edge they take in its tail.", "The rest of the states lies in shells that aren't named, such as most elements' outer s, or in no orbital, as between the atoms. Most metals' empty p shells aren't projected on, so their neighbours' counts and shares take in part of that weight.", "These states are calculated without spin–orbit coupling, which would split Au 5d and In 5p."], "values": {"filled_shells": {"Cu 3d": {"electrons_per_atom": 9.8, "centre_eV": -2.55, "lower_mark_eV": -4.4, "upper_mark_eV": -1.9}, "Au 5d": {"electrons_per_atom": 9.7, "centre_eV": -4.9, "lower_mark_eV": -6.4, "upper_mark_eV": -3.1}, "In 5s": {"electrons_per_atom": 1.3, "centre_eV": -6.34, "lower_mark_eV": -9.4, "upper_mark_eV": -1.3}, "In 5p": {"electrons_per_atom": 2.4, "centre_eV": -4.3, "lower_mark_eV": -7.8, "upper_mark_eV": -0.6}}, "states_at_the_fermi_level_per_eV_per_atom": 0.28, "mean_states_per_eV_per_atom_in_ranges_from_the_fermi_level": {"−1.5 to 0 eV": 0.33, "−0.3 to 0 eV": 0.26, "0 to 0.3 eV": 0.28, "0 to 1.5 eV": 0.3}, "shares_at_the_fermi_level_percent": {"In 5p": 33, "Au 5d": 18, "In 5s": 10, "Cu 3d": 5, "the rest": 34}, "states_at_the_fermi_level_per_eV_per_atom_of_its_element": {"Cu 3d": 0.1, "Au 5d": 0.081, "In 5s": 0.11, "In 5p": 0.37}}, "structure": {"cell": {"a": 5.694, "b": 11.601, "c": 4.326}, "sites": [["Cu", "2a", 0, 0, 0], ["Au", "2c", 0, 0.5, 0], ["Au", "4g", 0.0122, 0.2363, 0], ["Au", "4h", 0.1997, 0.9033, 0.5], ["In", "4h", 0.2055, 0.6416, 0.5]], "relaxed_in": "r²SCAN", "starting_structure": "a calculated one from the Alexandria database"}, "ground_state": {"method": "r²SCAN", "program": "our DFT code", "energy_above_hull_meV_per_atom": 46, "magnetic_order": "none"}, "notes_on_the_results": {"notes": ["Within 1.5 eV of the Fermi level the density of states, per eV and atom and averaged over about 0.1 eV, is highest (0.36) at −0.90 eV. Within 1.5 eV of the Fermi level it is lowest (0.26) at −0.05 eV."]}, "run_times": {"this_property": ["Our DFT code, r²SCAN single point with density of states (16 atoms, 144 k-points, 1,080-point k-mesh for the density of states): 42 s on 16 vCPUs (AMD EPYC)."]}}